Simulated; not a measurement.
{"formula": "BaIr3Sn2", "space_group": "P6/mmm", "property": "optical response and colour of a metal", "method": {"name": "r²SCAN", "program": "dft", "known_error": "In our tests on 21 metals, its reflectance near 633 nm missed the measured one by 4 percentage points in the median, but by 19 to 28 in copper, TiN and AuAl₂, and in an earlier test by 38 in VN."}, "notes": ["The spectrum is that of independent particles, without local fields or spin–orbit coupling. The free electrons' damping isn't calculated, but taken as 0.1 eV. The transitions between bands are smeared by 0.1 eV, and their lifetimes, which would smooth peaks and dips, are left out.", "A reflectance is a flat surface's at normal incidence, and the colour is that of its mirror reflection in daylight. They and ε are means over polarisations. The film is free-standing and has that mean ε, and the sunlight is AM1.5G. The sphere is far smaller than the wavelength, and a value for a range is a mean over photon energy. The dip is the lowest clear local minimum from 390 to 750 nm, and its place is only rough.", "The lowest plasmon is taken as the first energy at which ε₁ rises through zero with an ε₂ under 2, or under 5 if that zero is sharp. The strongest peak of energy loss can lie far higher. Over 8 eV ε₁ often grazes zero, so the plasmon can be many eV wide, and another zero could have counted. Its energy hasn't been tested against measurement."], "structure": {"cell": {"a": 5.978, "c": 4.075}, "sites": [["Ba", "1a", 0, 0, 0], ["Ir", "3g", 0.5, 0, 0.5], ["Sn", "2c", "1/3", "2/3", 0]], "relaxed_in": "r²SCAN", "starting_structure": "a calculated one from the Alexandria database"}, "values": {"unscreened_plasma_energy_of_free_electrons_eV": 4.75, "least_unscreened_plasma_energy_over_polarisations_eV": 2.81, "polarisation_of_plasmon_and_onset": "along c", "lowest_plasmon_eV": 12.07, "interband_onset_eV": null, "reflectance_percent": {"450 nm": 43, "550 nm": 60, "633 nm": 62, "650 nm": 60}, "permittivity_at_633_nm": {"ε1": -2.9, "ε2": 17}, "dip_in_reflectance": {"wavelength_nm": 690, "reflectance_percent": 57}, "interband_ε2": {"0.5 eV": 74, "0.75 eV": 42, "1 eV": 33, "1.25 eV": 24, "1.5 eV": 16, "2 eV": 17, "3 eV": 8.5, "5 eV": 6.3}, "plasmonic_quality_−ε1/ε2_at_633_nm": 0.17, "colour_CIELAB": {"L*": 82, "a*": -1, "b*": 15, "C*": 15}, "sunlight_absorbed_by_an_opaque_piece_percent": 38, "daylight_through_a_10_nm_film_percent": 34, "width_of_hyperbolic_range_eV": 0.0, "absorption_of_a_small_sphere_in_water_um2_per_um3": {"400 to 700 nm": 23, "700 to 1350 nm": 5.1}, "mean_interband_ε2_from_800_to_2500_nm": 36}, "ground_state": {"method": "r²SCAN", "program": "dft", "energy_above_hull_meV_per_atom": 89, "magnetic_order": "none"}, "notes_on_the_results": {"notes": ["The free electrons' plasma energy is 4.75 eV (2.8 across c and 7.2 along c). The plasmon is given for light polarised along c, where the crystal conducts best. That polarisation's ε₁ first rises through zero at 4.16 eV, but with an ε₂ of 4.5 that is too damped to count as a plasmon. With such a loss a zero counts only if its width is under a fifth of its energy, and this one's width is 1.29 eV. The lowest zero that is sharp, or has little loss, is the plasmon at 12.07 eV.", "Up to 8 eV, the mean ε₂ of the transitions between bands has a local peak of 8.6 at 6.2 eV. For light polarised along c, the ε₂ of the transitions between bands is already over 1 at 0.3 eV, the lowest energy that is looked at, so no onset is given. A clear window, in which it stays under 1 just above the plasmon, is looked for only where the plasmon lies under 5 eV.", "At 633 nm, by axis, ε is 3.7 + 21i across c and −16 + 8.7i along c. Depending on the polarisation, it reflects 52% across c and 80% along c, a contrast of 28 points.", "Between 0.5 and 5 eV, a small sphere of it in water absorbs with its most prominent peak at 4.16 eV, where its cross-section for each volume is 46 μm² per μm³ and ε is −0.02 + 4.6i for the polarisation that absorbs most. The sphere's plasmon needs ε₁ near −3.5 and a small ε₂.", "From 5.52 eV to 7.17 eV, ε₁ is negative for one polarisation and positive for another, and that is the widest of several such stretches. But to count as hyperbolic it has to be larger in size than ε₂ in both, and no such range is 0.05 eV wide. Within that stretch it comes nearest at 7.00 eV, where ε is 1.2 + 7.4i across c and −1.0 + 6.1i along c."]}, "run_times": {"this_property": ["r²SCAN single point with independent-particle optics (6 atoms, 704 k-points, 103 bands, k·p interpolation between the k-points): 78 s on 4 vCPUs (Intel Xeon)."]}}